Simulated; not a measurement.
{"formula": "CeRuAl", "space_group": "Pnma", "property": "plasma frequency and Fermi velocity", "method": {"name": "r²SCAN", "program": "The DFT code and BoltzTraP2 26.3.1", "known_error": "In our tests on 28 metals, its plasma frequencies missed the measured ones by 13% in the median and were mostly too high, most of all in the magnets Fe and FeSn, at 1.7 and 2.6 times the measured."}, "notes": ["BoltzTraP2 interpolated the bands from 1462 irreducible k-points. The sums over the Fermi surface are at 300 K, without spin–orbit coupling. The plasma frequency is Drude's, unscreened. All electrons are taken to have one mean free path λ, which isn't calculated. Correlations that make electrons heavier are left out.", "Where Ce's 4f states lie at the Fermi level, their correlation can make the real velocity and plasma frequency far lower.", "The remaining notes are on the crystal's structure and ground state.", "r²SCAN leaves the 4f electron of trivalent Ce at the Fermi level, which can make an insulator a metal. A partly filled 4f shell has several states in r²SCAN, and a calculation can end in one that is up to 0.1 eV per atom above the lowest."], "structure": {"cell": {"a": 7.457, "b": 4.014, "c": 15.554}, "sites": [["Ce", "4c", 0.0553, 0.25, 0.2177], ["Ce", "4c", 0.1744, 0.25, 0.4383], ["Ru", "4c", 0.2275, 0.25, 0.0696], ["Ru", "4c", 0.2716, 0.25, 0.828], ["Al", "4c", 0.1305, 0.25, 0.6537], ["Al", "4c", 0.4978, 0.25, 0.5619]], "relaxed_in": "r²SCAN", "starting_structure": "a calculated one from the Materials Project"}, "values": {"plasma_frequency_eV": 1.29, "rms_fermi_velocity_1e5_m_per_s": 1.18, "resistivity_times_mean_free_path_1e-16_ohm_m2": 38.2, "lowest_plasma_frequency_eV": 1.02, "highest_plasma_frequency_eV": 1.47, "resistivity_times_mean_free_path_along_best_axis_1e-16_ohm_m2": 29.8, "resistivity_times_mean_free_path_along_worst_axis_1e-16_ohm_m2": 56.4}, "ground_state": {"method": "r²SCAN", "program": "dft", "energy_above_hull_meV_per_atom": 43, "magnetic_order": "none"}, "notes_on_the_results": {"notes": ["The plasma frequency is 1.47 eV along b, 1.34 along c and 1.02 along a, with a root mean square of 1.29. On their own k-mesh, these sums have 0.89 states per eV and atom at the Fermi level.", "The resistivity times λ is 29.8 × 10⁻¹⁶ Ω m² along b, 36.6 along c and 56.4 along a, with a harmonic mean of 38.2.", "The remaining notes are on the crystal's structure and ground state.", "The crystal lies 43 meV per atom above another structure of this formula, one built by analogy with a form of CePtAl, in space group Pnma too but with its atoms arranged differently."]}, "run_times": {"this_property": ["r²SCAN single point with band energies, 11 runs (24 atoms, 96 k-points): from 26 s (bands at 45 k-points) to 91 s (bands at 552 k-points) on 16 vCPUs (AMD EPYC), summing to 12 min.", "BoltzTraP2, band interpolation and Boltzmann transport, 5 runs (24 atoms, 26 bands): from 4 s (45 irreducible k-points) to 16 s (1,462 irreducible k-points) on 4 vCPUs (AMD EPYC), summing to 34 s.", "Together these used 3.4 vCPU-hours."]}}